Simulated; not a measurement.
{"formula": "BaMnCl6", "space_group": "C2/c", "property": "refractive index and optical absorption", "method": {"name": "r²SCAN+U+rVV10 by independent particles, moved to HSE06's gap, without excitons, local fields, phonons or spin–orbit coupling", "program": "dft", "known_error": "We have no test on magnets, and in our tests on 54 other crystals with direct gaps over 1.2 eV, it missed the refractive index measured below the gap by 3% on average."}, "notes": ["In a magnet one shift for all transitions is crude, and those within an ion's own shell, which colour many such crystals, are missing.", "The onsets share the error of HSE06's gap. In our tests on 44 magnetic insulators of 3d metals, HSE06 missed the measured gap, mostly an edge of absorption, by 0.7 eV on average, and was usually too wide.", "Coordinates of k are in the reciprocal axes of the conventional cell.", "The remaining notes are on the crystal's structure and ground state.", "In our tests on five chlorides and bromides, the gap in r²SCAN with a U was up to 1.5 eV too narrow.", "r²SCAN+U+rVV10 can choose the wrong magnetic order, or give one to a crystal that really has none."], "caution": "Some of these results are doubtful; see the notes after them.", "structure": {"cell": {"a": 9.534, "b": 8.652, "c": 10.222, "beta": 91.07}, "sites": [["Ba", "4e", 0, 0.5253, 0.25], ["Mn", "4c", 0.25, 0.25, 0], ["Cl", "8f", 0.0215, 0.1967, 0.9499], ["Cl", "8f", 0.2042, 0.2288, 0.2197], ["Cl", "8f", 0.2, 0.5095, 0.0031]], "relaxed_in": "r²SCAN+U+rVV10 (U = 1.7 eV on Mn)", "starting_structure": "a calculated one from the Alexandria database"}, "values": {"refractive_index_at_long_wavelengths": 2.11, "electronic_permittivity": 4.45, "refractive_index_at_589_nm": 2.57, "refractive_index_at_589_nm_by_polarisation": {"at 23° from c": 2.39, "at 24° from a": 2.52, "along b": 2.79}, "birefringence_at_long_wavelengths": 0.059, "birefringence_at_589_nm": 0.402, "abbe_number": null, "onset_of_direct_absorption_at_1_per_μm_eV": 1.98, "onset_above_band_gap_eV": 0.08, "onset_of_direct_absorption_at_10_per_μm_eV": 2.28, "direct_absorption_at_589_nm_per_μm": 5.4, "efficiency_of_an_ideal_solar_cell_0.5_μm_thick_by_direct_absorption_percent": 22.2}, "ground_state": {"method": "r²SCAN+U+rVV10", "program": "dft", "energy_above_hull_meV_per_atom": 0, "magnetic_order": "ferromagnetic", "kind_of_order_is_decided_in_this_method": false}, "notes_on_the_results": {"notes": ["Every transition is moved up by 0.79 eV, which makes the least direct gap 1.96 eV, as in HSE06. The band gap in HSE06 is 1.91 eV, and without phonons nothing is absorbed between the two.", "The transition across r²SCAN+U+rVV10's least direct gap, at a point near k = (0.17, 0, 0), is weak: its Kane energy 2|p|²/m is 0.05 eV, as a mean over polarisations. The first transition at that point whose mean Kane energy is 1 eV or more lies 2.29 eV higher.", "Some polarisation reaches 1 per μm at 1.96 eV, and at 2.12 eV all of them do, a spread of 0.15 eV. The first polarisation lies at 22° from a and the last at 15° from c, 82° apart.", "Up to 9 eV, the mean ε₂, smoothed by 0.1 eV, has peaks of 4.2 at 2.7 eV, 5.3 at 4.8 eV and 1.6 at 6.8 eV.", "Light of 589 nm lies above the direct gap, so the index there is the real part of a complex one, which we haven't tested and which can change fast with the wavelength. The mean index rises by 0.0170 from 656 to 486 nm, for an Abbe number of 92.2, which doesn't count, since the crystal absorbs at or near those wavelengths.", "Sunlight (AM1.5G) offers 16.8 mA/cm² above the band gap of 1.91 eV, of which a film 500 nm thick on a mirror, with no reflection at its front, absorbs 15.0 by direct transitions. With only the radiative loss of a perfect absorber with that gap, a film's efficiency would be 22.2%.", "The remaining notes are on the crystal's structure and ground state.", "The magnetic order is undecided, since the lowest states are too close to rank with confidence.", "The gap depends on the order: in r²SCAN+U+rVV10 and on the same k-points, another state, with opposed spins and no net moment, has a gap that is 0.08 eV wider."]}, "run_times": {"this_property": ["HSE06 single point with band energies (16 atoms, 16 k-points, bands at 5 k-points, spin-polarised): 61 s on 16 vCPUs (Intel Xeon).", "r²SCAN+U+rVV10 single point with independent-particle optics (16 atoms, 100 k-points, 50-point k-mesh for the optics, 166 bands, k·p interpolation between the k-points, spin-polarised): 45 s on 16 vCPUs (Intel Xeon).", "r²SCAN+U+rVV10 single point with independent-particle optics (16 atoms, 100 k-points, 1 k-point for the optics, 45 empty bands, spin-polarised): 51 s on 16 vCPUs (Intel Xeon).", "Together these used 42 vCPU-minutes."]}}